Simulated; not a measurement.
{"formula": "C13H18O3", "space_group": "P2_1", "property": "refractive index and optical absorption", "method": {"name": "r²SCAN+rVV10 by independent particles, moved to HSE06's gap, without excitons, local fields, phonons or spin–orbit coupling", "program": "dft", "known_error": "In our tests on three crystals of molecules or rare-gas atoms the refractive index was 6 to 9% too high, partly because their relaxed cells are denser than the measured ones."}, "notes": ["Local fields, which are strong in a molecule or a molecular ion, would lower the index most along its bonds, and can halve the birefringence, though they hardly changed a carbonate's.", "The onsets rest on HSE06's gap, which is too narrow in such crystals, and leave out excitons, which lower a real edge and so take back much of that error, or reverse it. In our two tests, that gap lay 0.3 and 0.4 eV above the measured edge of absorption.", "Coordinates of k are in the reciprocal axes of the conventional cell.", "The remaining notes are on the crystal's structure and ground state.", "In a crystal of molecules, the gap in r²SCAN+rVV10 was typically 35 to 45% narrower than by G₀W₀ in our tests."], "values": {"refractive_index_at_long_wavelengths": 1.67, "electronic_permittivity": 2.8, "refractive_index_at_589_nm": 1.7, "refractive_index_at_589_nm_by_polarisation": {"along b": 1.63, "at 26° from c": 1.7, "at 33° from a": 1.77}, "birefringence_at_long_wavelengths": 0.121, "birefringence_at_589_nm": 0.135, "abbe_number": 35, "onset_of_direct_absorption_at_1_per_μm_eV": 5.51, "onset_above_band_gap_eV": 0.06, "onset_of_direct_absorption_at_10_per_μm_eV": 5.55, "direct_absorption_at_589_nm_per_μm": 0, "efficiency_of_an_ideal_solar_cell_0.5_μm_thick_by_direct_absorption_percent": 0.0}, "structure": {"cell": {"a": 7.696, "b": 7.629, "c": 9.487, "beta": 97.15}, "sites": [["C", "2a", 0.0072, 0.0012, 0.3614], ["C", "2a", 0.0177, 0.3514, 0.8797], ["C", "2a", 0.0953, 0.4479, 0.7786], ["C", "2a", 0.1185, 0.3065, 0.0074], ["C", "2a", 0.1688, 0.7882, 0.1498], ["C", "2a", 0.1684, 0.886, 0.3992], ["C", "2a", 0.2495, 0.9945, 0.7793], ["C", "2a", 0.2702, 0.5, 0.8082], ["C", "2a", 0.2742, 0.8828, 0.2735], ["C", "2a", 0.2764, 0.9474, 0.5353], ["C", "2a", 0.2931, 0.3557, 0.0347], ["C", "2a", 0.3695, 0.4543, 0.9352], ["C", "2a", 0.4142, 0.4285, 0.4153], ["H", "2a", 0.0282, 0.7593, 0.6482], ["H", "2a", 0.0786, 0.4907, 0.5549], ["H", "2a", 0.0599, 0.2306, 0.0861], ["H", "2a", 0.1237, 0.7522, 0.4184], ["H", "2a", 0.1493, 0.9938, 0.8508], ["H", "2a", 0.1661, 0.6474, 0.1739], ["H", "2a", 0.2324, 0.7973, 0.0531], ["H", "2a", 0.3013, 0.1276, 0.7733], ["H", "2a", 0.302, 0.0178, 0.2439], ["H", "2a", 0.3211, 0.0832, 0.5262], ["H", "2a", 0.3286, 0.5774, 0.7301], ["H", "2a", 0.3548, 0.9043, 0.8186], ["H", "2a", 0.3113, 0.3319, 0.3888], ["H", "2a", 0.3687, 0.3179, 0.1342], ["H", "2a", 0.3999, 0.8176, 0.3023], ["H", "2a", 0.3943, 0.4956, 0.5139], ["H", "2a", 0.4092, 0.5266, 0.3306], ["H", "2a", 0.5052, 0.4954, 0.9562], ["O", "2a", 0.0697, 0.177, 0.3548], ["O", "2a", 0.1666, 0.9392, 0.6441], ["O", "2a", 0.4227, 0.8373, 0.5695]], "relaxed_in": "r²SCAN+rVV10", "starting_structure": "a measured one from the Crystallography Open Database"}, "ground_state": {"method": "r²SCAN+rVV10", "program": "dft", "energy_above_hull_meV_per_atom": 161, "magnetic_order": "none"}, "notes_on_the_results": {"notes": ["Every transition is moved up by 0.84 eV, which makes the least direct gap 5.51 eV, as in HSE06. The band gap in HSE06 is 5.44 eV, and without phonons nothing is absorbed between the two.", "The transition across r²SCAN+rVV10's least direct gap, at a point near k = (0.15, 0, 0.01), is weak: its Kane energy 2|p|²/m is 0.43 eV, as a mean over polarisations. The first transition at that point whose mean Kane energy is 1 eV or more lies 0.17 eV higher. But absorption is strong just above that gap, so the transition across the least direct gap doesn't describe the edge.", "The polarisations' onsets lie close together: their spread, from where one reaches 1 per μm to where all do, is 0.02 eV.", "Up to 13 eV, the mean ε₂, smoothed by 0.1 eV, has peaks of 4.6 at 5.9 eV and 0.79 at 8.2 eV.", "The remaining notes are on the crystal's structure and ground state.", "Its volume ends 9% smaller than in the measured structure from which it began. The calculation leaves out thermal and zero-point expansion."]}, "run_times": {"this_property": ["HSE06 single point with band energies (68 atoms, 12 k-points, bands at 8 k-points): 36 s on 16 vCPUs (AMD EPYC).", "r²SCAN+rVV10 single point with independent-particle optics (68 atoms, 36 k-points, 18-point k-mesh for the optics, 235 bands, k·p interpolation between the k-points): 27 s on 16 vCPUs (AMD EPYC).", "r²SCAN+rVV10 single point with independent-particle optics (68 atoms, 36 k-points, 1 k-point for the optics, 103 empty bands): 20 s on 16 vCPUs (AMD EPYC).", "Together these used 22 vCPU-minutes."]}}